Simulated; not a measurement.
{"film": "amorphous In–Ga–Zn oxide (In:Ga:Zn = 2:3:1)", "defect": "one H in an oxygen vacancy", "method": "Plane-wave PAW DFT in VASP 6.6.1, with the potentials In_d, Ga_d_GW, Zn, O and H, at 450 eV, in a periodic amorphous cell of about 72 metal atoms, made self-consistent at the one k-point (¼, ¼, ¼). Each run begins with a rough one in PBEsol, which in a charged cell gives a BRMIX warning, as it starts from neutral atoms. Every run is a single point at a structure that r²SCAN relaxed in our DFT code, in a cell that a learned potential had quenched. A defect's structure is a minimum from a search about one site. It needn't be the lowest there, nor its charge the stable one. The cell has one defect for about 100 O, and a uniform background cancels any charge. Its O are matched to the perfect film's by the least movement, which also names any vacant site, and a distance from the defect is from the nearest of that site and its H. r²SCAN and LAK are meta-GGAs, and HSE06 is a screened hybrid. A shift is a core electron's binding energy, as XPS sees it, less its element's mean in the perfect cell. An initial-state shift has no hole, and is that of the depth of r²SCAN's 1s level, for the metals too. A shift with the hole comes from the cost in total energy of taking an electron from one atom's O 1s, In 3d, Ga 2p or Zn 2p shell and out of the cell, while the valence electrons relax, without spin, and the atoms and the other core electrons are held. That cost less the 1s level's depth is set against its mean over eight O, or two atoms of that metal, drawn at random from the perfect cell, and the difference is added to the initial-state shift. A defect's cell is aligned with the perfect one on the levels of the half of the atoms that lie furthest from the defect. The atoms described are any hydroxyl's O, the nearest metal to any H on metal and, where electrons are trapped, the nearby metal or pair of metals whose spheres gain most s electrons in r²SCAN. Beside an H, those must also match the metals that hold the electrons in our DFT code. If that leaves no O or no metal, the most changed one is added, which is that within 4 Å whose 1s level the defect moves most, up or down. In, Ga and Zn count as bonded to O within 2.65, 2.35 and 2.5 Å, and to H within 2.45, 2.2 and 2.25, and H to O within 1.3.", "film's_making": "The film is modelled by 8 cubic, periodic and stoichiometric cells of 174 atoms, with no surface and no hydrogen of their own. A learned potential cooled each from a melt, at 10 K/ps from 1,900 to 700 K, at no pressure. r²SCAN relaxed the cells to zero pressure, though a cube keeps a shear stress of about 1 GPa, and aged them: it put a vacancy (neutral, and +2) or a proton at each O, or a hydride beside each metal atom, relaxed, undid that and relaxed again, and kept any form that was over 0.04 eV lower with no O–O or metal–metal bond. A wider search can still find lower ones. A sputtered or ALD film isn't made so, and its structure may differ.", "known_errors": "An initial-state shift can have the wrong sign beside a defect: in our first 450 or so defects, r²SCAN's hole added 0.4 to 1.0 eV at a hydroxyl, and took 0.3 to 1.0 eV from a metal with trapped electrons, 0.2 ± 0.1 from a hydride's metal and 0.1 ± 0.2 from an O beside a vacancy. Beside a charged defect that was alone, with no free carriers, the shifts would be roughly 0.2 eV higher for each positive charge and lower for each negative one, which can be 100% of them, and that isn't added. The few drawn atoms leave the zero of the shifts with a hole unsure by about 0.04 eV, or 8% of a shift of 0.5 eV. In five defects' cells, a cutoff of 600 eV or four k-points moved r²SCAN's shifts by at most 0.01 eV, or 2% of their mean size. Between gases, such shifts were within about 5% of those of PySCF with all electrons, though each metal had only two or three gases. No larger cell was tried, and no second code has repeated a film.", "lab_check": "Against hydroxyls' measured O 1s shifts in eight crystalline hydroxides and oxyhydroxides, r²SCAN's were 14% (0.16 eV) off on average, mostly too small, which passes our bar of 25%. LAK's and HSE06's were 12% off. In amorphous InGaZnO₄, ZnGa₂O₄ and ZnAl₂O₄, seven separations of O 1s from a metal's line, less the same in that metal's own oxide, were 92% (0.23 eV) off in r²SCAN, which misses that bar, though the sources themselves scatter by 0.1 to 0.3 eV. The shifts of metal–metal bonds in GaSe and InSe had the right sign and were 33% too small, but are too few for a test. No shift at a vacancy or a hydride was checked.", "series": "XPS shifts: single H atoms in oxygen vacancies in amorphous In–Ga–Zn oxide (In:Ga:Zn = 2:3:1)", "cell": {"name": "cell 6, site 103", "atoms_with_no_defect": "In24 Ga36 Zn12 O102", "side_Å": 13.13, "film's_density_g/cm³": 5.81}, "charge": "+1", "hydrogen_is": "H on metal", "metals_about_the_vacant_site_in_the_perfect_film": "InGa2", "atoms_within_4_Å_of_the_defect_or_described_below,_by_their_numbers_in_this_cell,_xyz_in_Å": "the vacant site: 1.43 4.71 2.48; H 173: 0.00 0.00 0.00; O 160: 1.59 4.54 0.84; Ga 49: 1.35 -0.73 0.67; Ga 40: 0.65 6.03 1.47; In 1: 0.54 1.44 -1.27; Ga 24: 1.57 2.87 1.52; O 132: 0.29 -6.55 3.19; Ga 30: -2.26 0.24 -0.40; In 5: 2.18 5.67 4.47; O 138: 1.90 1.45 0.38; O 81: 0.17 -1.13 2.16; O 94: 0.90 -0.50 -2.32; O 152: 0.83 -2.41 -0.06; O 122: 0.83 4.05 4.88; O 158: 3.07 2.75 2.65; O 113: 3.76 5.57 3.12; Zn 66: -0.79 0.52 2.40; O 126: -1.48 0.88 -1.95; O 118: -1.98 1.30 1.08; O 139: -2.24 -1.51 0.13; O 100: -1.28 4.40 2.53; Ga 35: -0.56 3.41 3.89; O 105: 0.36 2.13 2.82; O 97: 2.14 -6.05 0.81; O 98: -0.54 3.16 -0.54; Ga 45: 3.68 -6.13 1.97; In 7: -1.08 -2.88 1.19; Ga 33: 0.69 -2.63 -1.89; O 110: -0.64 5.95 0.20; Zn 65: 2.03 1.86 4.14; O 85: 3.21 -0.81 0.73; O 88: 2.61 -5.46 3.71; In 13: 4.80 4.10 2.19; O 171: 4.41 5.78 0.54; O 144: -1.02 -2.45 -2.64; In 11: -0.85 -0.57 -3.66; In 2: -2.01 6.11 3.57; In 9: 2.94 5.69 -0.94; Ga 53: 1.04 -4.63 3.20; O 104: 3.56 4.54 5.76", "atoms": [{"line": "O 1s of atom 132", "is": "the most changed O within 4 Å", "neighbours_(and_how_many_O_each_metal_has)": "Ga at 1.84 Å (4 O), Ga at 2.06 Å (5 O), In at 2.38 Å (6 O), In at 2.45 Å (6 O)", "from_the_defect_Å": 2.3, "in_the_perfect_film": "Ga at 1.84 Å (4 O), Ga at 1.93 Å (5 O), In at 2.19 Å (6 O)", "moved_from_there_Å": 0.54, "initial-state_shift_in_r²SCAN_eV": 0.14, "of_which_the_change_from_the_perfect_film_eV": 0.59, "shift_with_the_hole_eV": {"r²SCAN": -0.03, "LAK": -0.01, "HSE06": -0.04}}, {"line": "Ga 2p of atom 49", "is": "the nearest metal to an H on metal", "neighbours": "O at 1.86, 1.91, 1.94 and 2.26 Å; H at 1.68 Å; nearest metal Zn at 3.02 Å", "from_the_defect_Å": 1.68, "in_the_perfect_film": "O at 1.84, 1.86, 1.86 and 1.93 Å; nearest metal Zn at 3.01 Å", "moved_from_there_Å": 0.18, "initial-state_shift_in_r²SCAN_eV": 0.66, "of_which_the_change_from_the_perfect_film_eV": 0.28, "shift_with_the_hole_eV": {"r²SCAN": 0.4, "LAK": 0.45, "HSE06": 0.4}}], "other_atoms_within_4_Å": {"columns": "the atom (and its neighbours), its distance from the defect in Å, its initial-state shift in r²SCAN, and the change in that from the perfect film, in eV", "rows": ["O 160 (InGa2) 1.66 0.00 0.49", "Ga 40 (4 O) 1.84 0.12 0.34", "In 1 (5 O and 1 H, was 5 O) 2.00 0.43 0.12", "Ga 24 (4 O, was 5 O) 2.08 0.11 -0.01", "Ga 30 (4 O) 2.31 0.33 0.03", "In 5 (6 O) 2.33 -0.11 0.18", "O 138 (In2Ga2, was InGa2) 2.42 0.12 -0.16", "O 81 (In2GaZn) 2.44 0.65 0.09", "O 94 (In3Ga) 2.53 -0.01 0.09", "O 152 (InGa3, was InGa2) 2.55 0.17 0.24", "O 122 (InGa2) 2.55 0.03 0.41", "O 158 (In2GaZn) 2.56 -0.14 -0.21", "O 113 (In2Ga) 2.57 -0.31 0.23", "Zn 66 (4 O) 2.58 0.32 0.18", "O 126 (In2Ga2) 2.60 0.74 -0.02", "O 118 (In2GaZn) 2.60 0.32 0.06", "O 139 (In2Ga) 2.70 0.09 0.00", "O 100 (In2Ga) 2.73 0.19 0.31", "Ga 35 (4 O) 2.75 0.17 0.28", "O 105 (Ga2Zn2) 2.81 0.77 0.22", "O 97 (InGa3) 3.00 0.53 -0.02", "O 98 (In2Ga) 3.26 0.10 0.49", "Ga 45 (5 O) 3.26 0.24 -0.04", "In 7 (6 O) 3.30 0.11 0.07", "Ga 33 (5 O) 3.31 -0.04 0.07", "O 110 (InGa2) 3.32 -0.07 0.00", "Zn 65 (4 O) 3.35 -0.09 -0.08", "O 85 (In2Ga) 3.39 0.21 -0.21", "O 88 (In2Ga2) 3.42 -0.06 -0.14", "In 13 (6 O) 3.44 -0.25 -0.02", "O 171 (In2GaZn) 3.72 0.18 -0.10", "O 144 (InGa2Zn) 3.74 0.63 0.01", "In 11 (6 O) 3.80 0.03 0.01", "In 2 (6 O) 3.87 -0.15 0.37", "In 9 (6 O) 3.87 0.56 0.25", "Ga 53 (5 O) 3.89 -0.07 0.17", "O 104 (InGa2) 3.91 0.07 0.10"]}, "initial-state_shifts_in_r²SCAN_of_the_cell's_101_O": {"mean_change_from_the_perfect_film_of_the_22_within_4_Å_eV": 0.11, "greatest_eV": {"here": 1.02, "at_the_same_sites_in_the_perfect_film": 1.09}, "number_over_+0.8_eV": {"here": 1, "at_the_same_sites_in_the_perfect_film": 1}}, "rough_addition_to_the_shifts_beside_the_defect_if_it_were_alone,_with_no_background_or_free_carriers,_as_a_point_charge_in_the_film's_calculated_static_permittivity_eV": 0.2, "mean_seconds_for_one_hole_on_16_vCPUs,_with_the_last_two_starting_from_r²SCAN's_orbitals": {"the start in PBEsol": 374, "r²SCAN": 582, "LAK": 692, "HSE06": 3141}, "run_times": ["r²SCAN ground state, with core levels and field gradients, in VASP, 2 runs (174 atoms): 623 to 765 s each on 16 vCPUs (Intel Xeon).", "single points with a core hole in r²SCAN, then LAK, then HSE06, in VASP, 2 runs (174 atoms): 4,624 to 4,957 s each on 16 vCPUs (AMD EPYC, Intel Xeon).", "LAK ground state, with core levels and field gradients, in VASP (174 atoms): 799 s on 16 vCPUs (AMD EPYC).", "HSE06 ground state, with core levels and field gradients, in VASP (174 atoms): 3,440 s on 16 vCPUs (AMD EPYC)."]}